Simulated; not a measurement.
{"formula": "Cs2Mg2Po3", "space_group": "C2/m", "property": "refractive index and optical absorption", "method": {"name": "r²SCAN+rVV10 by independent particles, moved to HSE06's gap, without excitons, local fields, phonons or spin–orbit coupling", "program": "dft", "known_error": "In our tests on 54 crystals with direct gaps over 1.2 eV, it missed the refractive index measured below the gap by 3% on average, while Abbe numbers were about a quarter too high, and absorption near the edge was often only half the measured."}, "notes": ["If p, d or f levels of Po form a band edge, spin–orbit coupling mixes them, which can brighten a weak or forbidden transition, though not one that parity forbids, and can shrink the spread between polarisations.", "The onsets share the error of HSE06's gap. We have no test against measurement on compounds of Po or At, and in our tests on 56 of Tl, Pb or Bi, HSE06 without spin–orbit coupling missed the measured gap by 0.5 eV on average, and was usually too wide.", "The remaining notes are on the crystal's structure and ground state.", "Nearly all the compounds of Po from which the hull is built are copies of like elements' compounds, so a missing competing phase is likelier than usual.", "Without spin–orbit coupling, the gap in r²SCAN+rVV10 of a compound of Pb, Bi or Po can be far wider than the real one, as it is in PbTe and Bi₂Te₃.", "With spin–orbit coupling a gap in r²SCAN+rVV10 is usually too narrow, so it needn't be nearer the real one than the gap without."], "caution": "Some of these results are doubtful; see the notes after them.", "values": {"refractive_index_at_long_wavelengths": 2.32, "electronic_permittivity": 5.39, "refractive_index_at_589_nm": 2.56, "refractive_index_at_589_nm_by_polarisation": {"along b": 2.53, "nearly perpendicular to the ab plane": 2.54, "at 8° from a": 2.61}, "birefringence_at_long_wavelengths": 0.026, "birefringence_at_589_nm": 0.085, "abbe_number": null, "onset_of_direct_absorption_at_1_per_μm_eV": 2.3, "onset_above_band_gap_eV": 0.72, "onset_of_direct_absorption_at_10_per_μm_eV": 3.09, "direct_absorption_at_589_nm_per_μm": 0.63, "efficiency_of_an_ideal_solar_cell_0.5_μm_thick_by_direct_absorption_percent": 16.7}, "structure": {"cell": {"a": 15.635, "b": 4.768, "c": 9.59, "beta": 123.39}, "sites": [["Cs", "4i", 0.4345, 0, 0.6515], ["Mg", "4i", 0.1965, 0, 0.0666], ["Po", "2a", 0, 0, 0], ["Po", "4i", 0.1851, 0, 0.7503]], "relaxed_in": "r²SCAN+rVV10", "starting_structure": "a guess, made by putting other elements into another crystal's structure, with its cell estimated from like compounds, by learned potentials and a fit to DFT's volumes"}, "ground_state": {"method": "r²SCAN+rVV10", "program": "dft", "energy_above_hull_meV_per_atom": 45, "magnetic_order": "none"}, "notes_on_the_results": {"notes": ["Every transition is moved up by 0.25 eV, which makes the least direct gap 1.65 eV, as in HSE06. The band gap in HSE06 is 1.58 eV, and without phonons nothing is absorbed between the two.", "The transition across r²SCAN+rVV10's least direct gap, at Γ, is weak: its Kane energy 2|p|²/m is 0.88 eV, as a mean over polarisations. The first transition at that point whose mean Kane energy is 1 eV or more lies 0.63 eV higher.", "Direct absorption that is under 1 per μm, but can still matter in a thick piece, begins at the least direct gap of 1.65 eV.", "Some polarisation reaches 1 per μm at 1.72 eV, and at 2.39 eV all of them do, a spread of 0.67 eV. The first polarisation lies along b and the last nearly perpendicular to the ab plane, 90° apart.", "Up to 9 eV, the mean ε₂, smoothed by 0.1 eV, has a peak of 9.1 at 5.0 eV.", "Light of 589 nm lies above the direct gap, so the index there is the real part of a complex one, which we haven't tested and which can change fast with the wavelength. The mean index rises by 0.2040 from 656 to 486 nm, for an Abbe number of 7.7, which doesn't count, since the crystal absorbs at or near those wavelengths.", "Sunlight (AM1.5G) offers 26.3 mA/cm² above the band gap of 1.58 eV, of which a film 500 nm thick on a mirror, with no reflection at its front, absorbs 14.4 by direct transitions. With only the radiative loss of a perfect absorber with that gap, a film's efficiency would be 16.7%.", "Spin–orbit coupling, which is left out, narrows the least direct gap by 0.47 eV, and may move the onsets by as much. The absorption at 589 nm could then be much stronger. A solar cell's efficiency could be far from this one."]}, "run_times": {"this_property": ["HSE06 single point with band energies (7 atoms, 54 k-points, bands at 3 k-points): 25 s on 16 vCPUs (Intel Xeon).", "r²SCAN+rVV10 single point with independent-particle optics, 2 runs (7 atoms, 60 k-points): 68 s (1 k-point for the optics, 14 empty bands) and 14 min (50 empty bands, k·p interpolation between the k-points) on 4 vCPUs (Intel Xeon).", "Together these used 68 vCPU-minutes."]}}